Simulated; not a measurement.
{"formula": "Ag2MgGeS4", "space_group": "I-4", "property": "electronic permittivity and Born charges", "method": {"name": "HSE06 perturbation theory, with the ions held, on the structure from r²SCAN", "program": "dft", "known_error": "In our tests of HSE06 on 19 crystals without moments, the electronic permittivity was typically 2% from the measured one, and at worst 35% too low."}, "notes": ["The indices and the reflectance, at normal incidence, hold well below the gap and above the vibrations, and the polarisability is by Clausius and Mossotti's relation. A single permittivity is a mean over directions, and the single index and the reflectance follow from the mean electronic permittivity. The principal indices are listed lowest first, and the birefringence is their spread.", "Tensors have x along a and y in the plane of a and b, and a Born tensor is that of the atom at its site's listed position, with a row for each direction of the field. An element's sites are numbered in the structure's order.", "The structure's stability wasn't tested in HSE06.", "The remaining notes are on the crystal's structure and ground state.", "r²SCAN puts Cu's and Ag's filled d levels too high, so such a compound's gap is typically 0.6 to 1.1 eV too narrow, and can close."], "structure": {"cell": {"a": 5.756, "c": 10.804}, "sites": [["Ag", "2a", 0, 0, 0], ["Ag", "2c", 0, 0.5, 0.25], ["Mg", "2b", 0, 0, 0.5], ["Ge", "2d", 0, 0.5, 0.75], ["S", "8g", 0.217, 0.269, 0.6314]], "relaxed_in": "r²SCAN", "starting_structure": "a calculated one, made by putting other elements into a structure from the Materials Project or the Crystallography Open Database and relaxing it with the learned potential PET-OMat"}, "values": {"electronic_permittivity": 5.26, "refractive_index": 2.29, "principal_refractive_indices": [2.26, 2.31, 2.31], "birefringence": 0.05, "reflectance_below_the_gap": 0.154, "electronic_polarisability_Å3_per_formula_unit": 25.1, "electronic_permittivity_tensor": [[5.34, 0, 0], [0, 5.34, 0], [0, 0, 5.11]], "born_charges_e": [{"site": "Ag1", "mean": 1.03, "tensor": [[0.98, -0.05, 0], [0.05, 0.98, 0], [0, 0, 1.13]]}, {"site": "Ag2", "mean": 1.11, "tensor": [[1.31, 0.08, 0], [-0.08, 1.31, 0], [0, 0, 0.71]]}, {"site": "Mg", "mean": 2.03, "tensor": [[1.94, -0.3, 0], [0.3, 1.94, 0], [0, 0, 2.23]]}, {"site": "Ge", "mean": 2.93, "tensor": [[2.98, -0.29, 0], [0.29, 2.98, 0], [0, 0, 2.84]]}, {"site": "S", "mean": -1.78, "tensor": [[-1.68, 0.44, 0.28], [0.16, -1.92, -0.59], [0.12, -0.57, -1.73]]}]}, "ground_state": {"method": "r²SCAN", "program": "dft", "energy_above_hull_meV_per_atom": 3, "magnetic_order": "none"}, "run_times": {"this_property": ["HSE06 single point (8 atoms, 3×3×3 k-mesh): 23 s on 16 vCPUs (AMD EPYC).", "HSE06 DFPT permittivity and Born charges with their ground state (8 atoms, 3×3×3 k-mesh, 4×4×4 k-mesh for the field's response in a reduced basis, 2×2×2 k-mesh for the exact exchange in that response): 6.9 min on 32 vCPUs (Intel Xeon).", "Together these used 3.8 vCPU-hours."]}}